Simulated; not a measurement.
{"step": "Hf(NH2)* → Hf(NH)* + H*", "face": "HfN(100)", "about": "Part of a network of reactions for the thermal atomic layer deposition of HfN on itself. The slab was cut from the crystal at rev-vdW-DF2's lattice (a = 4.529 Å), and is 6.9 Å thick, with its lowest 50% of atoms held and Hf and N outermost. In rev-vdW-DF2 it had the lowest surface energy of 6 endings with the film's own formula, of 6 low-index faces that aren't polar, each in its smallest cell. In rev-vdW-DF2's tests of this slab with Cl, CO and an adatom, a finer k-mesh than the energies' moved an energy of adsorption by up to 0.02 eV (1.1%), a wider cell (where the site was the same) by 0.01 eV (0.6%), and more held layers by 0.07 eV (3.0%), where the percentages are of those energies' mean size. Its low work function can bring the program's warning of density in the vacuum, but 7.5 Å more vacuum moved the energies of NH₃, NH₂ and Br by at most 0.001 eV (0.1% of their binding). Vibrations are taken on a rigid slab, so by the reduced mass the stretch of a bond to one of its N, other than H's, can be a quarter or more too low.", "method": "Plane-wave PAW DFT in our DFT code. rev-vdW-DF2 made the structures and vibrations, from starts that learned potentials proposed, and r²SCAN+rVV10, optB88-vdW and RPBE are single points on those structures. optB88-vdW is close kin to rev-vdW-DF2, so their agreement shows little, and RPBE has no dispersion, so it binds large fragments too weakly. A star marks what is adsorbed. Each fragment is alone in its cell on a clean face, where a film that grows is crowded and rough. Energies are electronic, with no zero-point energy unless they say so. The slab is Hf40N40, with its lowest 40 atoms held, in a cell of 1.03 nm² by 22.5 Å, with a dipole correction. Its k-mesh is 2×2 shifted for structures and 3×3 for energies, which are extrapolated from a Gaussian smearing of 0.2 eV. Each energy had a search for lower electronic states. rev-vdW-DF2's also tested for a magnet, and the other methods have spin only where it found one. Wavenumbers are with the slab held still, so by the reduced mass the stretch of a bond to one of its atoms is too low, by up to about half where that atom is much the lighter. Reactants and products are each at their lowest found, and apart, from runs that aren't among those timed here. Atoms count as bonded within 1.22 times the sum of their covalent radii plus 0.1 Å, and hollows of different stacking aren't told apart.", "search": "The learned potential PET-MAD began 18 scans and 40 guesses with the bonds half made, and refined the lowest, which it also tried at 24 other places. Another learned potential climbed from 32 copies of the lowest tops. DFT tried 2 of the lowest paths, and a lower one may exist. Moves between sites and conformers are taken to be faster than the step. One calculator jumped between all these structures, which is the likely cause of any warning on its trajectory's energy.", "known_errors": ["Against 15 barriers of small molecules on Ru, Rh, Ir and NiAl, derived from measurements (three are those of functionals that match molecular beams, one of them RPBE), the mean absolute error was 0.41 eV (46% of the mean size) in rev-vdW-DF2, 0.50 (55%) in r²SCAN+rVV10, 0.35 (39%) in optB88-vdW and 0.16 (18%) in RPBE. On average rev-vdW-DF2 put the 7 from the gas 0.56 eV (77%) too low, the 5 splittings on the surface 0.29 eV (31%) too low and the 3 recombinations 0.28 eV (22%) too high. In rev-vdW-DF2, 29 differences between them of over 0.2 eV (0.87 on average) were 58% off, and 86% had the right sign. So rev-vdW-DF2 missed our pass mark (0.2 eV and 25%, with differences under 50% off and 85% right in sign). RPBE met it. Trends between faces are barely tested. No measured case had a halogen, a precursor or a large ligand, or was on Mo or a silicide.", "In all 26 whole reactions that were checked against tabulated enthalpies (of metal halides, carbonyls and RuO₄), all four methods put the way from the gaseous precursor to the film too far uphill, by a mean 1.6 to 1.9 eV a molecule (47% to 57% of the mean size). Their spread doesn't show this error, and how it's shared among the steps is unknown.", "A random 162 steps were searched again on PET-MAD alone, about three times as hard and from another seed. In rev-vdW-DF2 its top was over 0.1 eV lower (about 14% of a typical barrier) in 24, and that much higher in 11. Only 10 of the lower ones were converged saddles that lead to the products, and those were at most 0.5 eV lower.", "As a test of the program alone, VASP made r²SCAN+rVV10 single points on the same structures for 1099 steps of smaller fragments without spin. Its barriers differed from our DFT code's by a mean 0.004 eV (0.6% of their mean size), and by at most 0.03."], "outcome": "The top is a saddle that was converged on DFT's forces, with a negative curvature along its mode. DFT relaxations from its two sides gave the structures before and after it. Those could stop at 0.05 eV/Å, so either may be a shelf and no true minimum.", "top_above_the_reactants_eV": {"rev-vdW-DF2": 0.79, "r²SCAN+rVV10": 0.79, "optB88-vdW": 0.82, "RPBE": 0.82, "range": "0.03 eV, 4% of their mean size (0.03 eV without RPBE)"}, "reaction_energy_eV": {"rev-vdW-DF2": -0.49, "r²SCAN+rVV10": -0.56, "optB88-vdW": -0.61, "RPBE": -0.56, "range": "0.12 eV, 22% of their mean size (0.12 eV without RPBE)", "signs": "agree"}, "rates": {"about": "By transition-state theory, at kT/h over the highest in free energy of the top and the two sides, with no tunnelling, diffusion or count of equivalent paths. Where two fragments meet, a constant is per site, and is to be multiplied by both coverages. The adsorbate's atoms vibrate harmonically on a rigid slab, with imaginary modes and those under 50 cm⁻¹ raised to that, which understates the entropy of what is loosely bound.", "°C": [200, 300, 400], "forward": {"rev-vdW-DF2_zero_point_change_to_the_top_eV": -0.16, "rev-vdW-DF2_prefactor_over_the_top_at_300_°C_per_s": "5.4e+12", "log10_rate_constant_per_s": {"rev-vdW-DF2": [6.0, 7.2, 8.1], "r²SCAN+rVV10": [6.0, 7.2, 8.1], "optB88-vdW": [5.7, 7.0, 7.9], "RPBE": [5.7, 7.0, 7.9], "range": [0.3, 0.2, 0.2], "range_without_RPBE": [0.3, 0.2, 0.2]}}, "backward": {"rev-vdW-DF2_zero_point_change_to_the_top_eV": 0.02, "rev-vdW-DF2_prefactor_over_the_top_at_300_°C_per_s": "2.9e+12", "log10_rate_constant_per_s": {"rev-vdW-DF2": [-1.3, 1.1, 2.8], "r²SCAN+rVV10": [-2.1, 0.4, 2.2], "optB88-vdW": [-2.9, -0.3, 1.6], "RPBE": [-2.4, 0.2, 2.0], "range": [1.6, 1.4, 1.2], "range_without_RPBE": [1.6, 1.4, 1.2]}}}, "in_rev-vdW-DF2": {"apart": {"Hf(NH2)*": "Hf to 4 Hf and 1 N; N to 1 Hf", "Hf(NH)*": "Hf to 4 Hf and 1 N; N to 1 Hf", "H*": "H to 1 Hf"}, "along_the_path": {"before": {"eV_against_the_top_on_the_structures_mesh": -0.78, "parting_N2–H3_Å": 1.03, "bonded": "Hf to 4 Hf and 1 N; N to 1 Hf"}, "top": {"eV_against_the_top_on_the_structures_mesh": 0.0, "parting_N2–H3_Å": 1.37, "bonded": "Hf to 4 Hf and 1 N; N to 1 Hf"}, "after": {"eV_against_the_top_on_the_structures_mesh": -1.74, "parting_N2–H3_Å": 2.95, "bonded": "Hf to 4 Hf and 1 N; N to 1 Hf; H to 1 Hf"}}, "at_the_top": {"bonds_to_the_slab_Å": {"Hf1–N(s)": [2.09], "Hf1–Hf(s)": [3.13, 3.14, 3.14, 3.15], "N2–Hf(s)": [2.28]}, "own_bonds_Å": {"Hf1–N2": 2.01, "Hf1–H3": 1.97, "N2–H4": 1.02}, "bader_charge_e": -0.13, "bader_charges_e": {"Hf1": 0.91, "N2": -1.32, "H3": -0.09, "H4": 0.37}, "work_function_eV": {"clean": 2.87, "with_it": 2.99}, "d_band_centre_of_the_bonded_atoms_when_clean_eV": 1.44, "moment_of_the_cell_μB": 0.62, "largest_move_of_a_slab_atom_Å": 0.16, "wavenumbers_cm-1": "1357i 72 82 148 197 286 453 584 669 853 1523 3410", "structure_Å": "Hf1 0.00 0.00 2.06; N2 -1.15 -1.63 2.22; H3 -1.90 -0.50 2.00; H4 -1.74 -2.20 2.84; Hf(s) 2.07 -1.05 -0.06; Hf(s) -1.04 -2.12 0.00; Hf(s) 1.05 2.06 -0.06; Hf(s) -2.09 1.03 -0.03; N(s) -0.02 -0.03 -0.03"}}, "run_times": ["a search for a fragment's poses with the learned potential PET-MAD (84 atoms): 96 s on 16 vCPUs (AMD EPYC).", "a search for a step's saddles with the learned potential PET-MAD (84 atoms): 623 s on 16 vCPUs (Intel Xeon).", "rev-vdW-DF2 search for a saddle and its ends in our DFT code, with the learned potential PET-MAD choosing the steps (84 atoms): 2,633 s on 16 vCPUs (AMD EPYC).", "rev-vdW-DF2 relaxation of a slab in our DFT code (80 atoms): 41 s on 16 vCPUs (AMD EPYC).", "rev-vdW-DF2 single point on a slab in our DFT code, with a search for lower electronic states, 3 runs (80 to 84 atoms): 29 to 880 s each on 16 vCPUs (AMD EPYC, Intel Xeon).", "r²SCAN+rVV10 single point on a slab in our DFT code, with a search for lower electronic states, 2 runs (80 to 84 atoms): 399 to 1,402 s each on 16 vCPUs (AMD EPYC, Intel Xeon).", "optB88-vdW single point on a slab in our DFT code, with a search for lower electronic states, 2 runs (80 to 84 atoms): 164 to 1,934 s each on 16 vCPUs (Intel Xeon).", "RPBE single point on a slab in our DFT code, with a search for lower electronic states, 2 runs (80 to 84 atoms): 51 to 391 s each on 16 vCPUs (AMD EPYC).", "searches for saddles and their ends with a learned potential, and not DFT (84 atoms): 15 s on one shared H100.", "rev-vdW-DF2 force constants of an adsorbate by finite differences in our DFT code (84 atoms): 2,363 s on 16 vCPUs (Intel Xeon)."]}